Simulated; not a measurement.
{"formula": "SrCa2Si3O9", "space_group": "P-1", "property": "band gap under pressure", "method": {"name": "r²SCAN, from cells of slightly less and more volume with the shape and atoms relaxed, at 0 K", "program": "dft", "known_error": "In our tests of r²SCAN on nine mostly stiff crystals without moments, the gap's dE/d ln V was on average 1.0 eV from the measured one and its dE/dP 7 meV per GPa, though a soft crystal's error per GPa can be many times that."}, "notes": ["The remaining notes are on the crystal's structure and ground state.", "The gap in r²SCAN is typically 20 to 30% too narrow, by our tests."], "values": {"gap_slope_with_pressure_meV_per_GPa": 60.8, "gap_slope_with_log_volume_eV": -5.05, "least_direct_gap_slope_with_log_volume_eV": -5.05, "hydrostatic_bulk_modulus_GPa": 83.0}, "structure": {"cell": {"a": 6.666, "b": 6.673, "c": 9.422, "alpha": 83.03, "beta": 70.14, "gamma": 77.1}, "sites": [["Sr", "2i", 0.1993, 0.0722, 0.1471], ["Ca", "2i", 0.2593, 0.7313, 0.5048], ["Ca", "2i", 0.4387, 0.5647, 0.8302], ["Si", "2i", 0.0159, 0.5566, 0.1963], ["Si", "2i", 0.2185, 0.2298, 0.5177], ["Si", "2i", 0.3457, 0.0959, 0.786], ["O", "2i", 0.007, 0.6428, 0.3583], ["O", "2i", 0.103, 0.2322, 0.8823], ["O", "2i", 0.1262, 0.6205, 0.7648], ["O", "2i", 0.142, 0.1235, 0.4086], ["O", "2i", 0.2592, 0.4767, 0.0918], ["O", "2i", 0.3049, 0.0412, 0.6322], ["O", "2i", 0.3952, 0.8999, 0.8927], ["O", "2i", 0.3944, 0.3729, 0.4435], ["O", "2i", 0.4697, 0.7695, 0.2521]], "relaxed_in": "r²SCAN", "starting_structure": "a guess, made by putting other elements into another crystal's structure, and relaxing or resizing it with learned potentials"}, "ground_state": {"method": "r²SCAN", "program": "dft", "energy_above_hull_meV_per_atom": 2, "band_gap_eV": 5.43, "magnetic_order": "none"}, "notes_on_the_results": {"notes": ["With 2% less and more volume (steps of 0.02 in ln V), and the shape and atoms relaxed, the pressure changes by +1.75 and −1.57 GPa, which is a bulk modulus of 83.0 GPa. Each 1% of volume changes a by 0.35%, b by 0.40% and c by 0.30%, and the angles too.", "The r²SCAN gap changes by +103 meV when squeezed and by −99 meV when stretched, so dE/d ln V is −5.05 eV and dE/dP is 60.8 meV per GPa.", "The gap stays direct, so the least direct gap has nearly the same slope."]}, "run_times": {"this_property": ["r²SCAN relaxation in a fixed cell, 9 runs (30 atoms, 120 k-points): from 31 s (3 steps) to 97 s (6 steps) on 16 vCPUs, summing to 8.4 min.", "r²SCAN single point with band energies, 3 runs (30 atoms, 32 k-points, bands at 76 k-points): 11 to 20 s each on 16 vCPUs (AMD EPYC), summing to 47 s.", "Together these used 2.4 vCPU-hours."]}}